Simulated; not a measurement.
{"formula": "Pt5Se4", "space_group": "P2_1/c", "property": "relaxed structure and ground state", "method": {"name": "PBEsol", "program": "VASP 6.6.1", "in_general": "The crystal is relaxed with density functional theory in VASP, a plane-wave PAW code, using PBEsol, a GGA functional, with spin. DFT starts from a learned potential's guess (PET-MAD or PET-OMat) where that lies near the starting structure, and from the starting structure too where the guess goes far. A few collinear magnetic orders are tried wherever a moment survives, and the relaxation keeps the starting symmetry unless such an order lowers it. All this is at 0 K, for perfectly ordered crystals, without zero-point energy, spin–orbit coupling, a Hubbard U or long-range dispersion forces. VASP gives the energies, forces and stresses, and our own optimiser moves the atoms and the cell, with the stress corrected for the finite cutoff."}, "structure": {"cell": {"a": 6.558, "b": 4.639, "c": 11.098, "beta": 101.28}, "sites": [["Pt", "2a", 0, 0, 0], ["Pt", "4e", 0.2226, 0.1636, 0.6733], ["Pt", "4e", 0.3317, 0.6667, 0.0023], ["Se", "4e", 0.0893, 0.1359, 0.3614], ["Se", "4e", 0.485, 0.5368, 0.3555]], "relaxed_in": "PBEsol", "starting_structure": "a measured one from the Crystallography Open Database", "before_relaxation": {"space_group": "P2_1/c", "cell": {"a": 6.577, "b": 4.61, "c": 11.122, "beta": 101.59}, "sites": [["Pt", "2a", 0, 0, 0], ["Pt", "4e", 0.223, 0.163, 0.674], ["Pt", "4e", 0.331, 0.67, 0.003], ["Se", "4e", 0.089, 0.132, 0.364], ["Se", "4e", 0.491, 0.532, 0.359]]}}, "values": {"volume_Å3_per_atom": 18.39, "density_g_per_cm3": 12.95, "formation_energy_eV_per_atom": -0.318, "band_gap_eV": 0.0, "magnetic_order": "none"}, "measured": ["Measured at an unlisted temperature: a = 6.577 Å, b = 4.610 Å, c = 11.122 Å and β = 101.59° (Matković and Schubert, Journal of the Less Common Metals, 1977; COD 9012387). The relaxed volume is 0.2% larger. In the measured cell, the relaxed fractional coordinates put every atom within 0.06 Å of its measured place."], "notes_on_the_results": {"notes": ["Relaxed Pt₅Se₄: space group P2_1/c, 18 atoms in the primitive cell, 18.39 Å³ per atom, 12.95 g/cm³", "Neighbours: Pt1 has 2 Se at 2.43 Å and 4 Pt (2 at 2.66 and 2 at 2.68 Å). Pt2 has 4 Se (2 at 2.44, 1 at 2.56 and 1 at 2.59 Å) and 2 Pt at 2.64 and 2.68 Å [PtSe₄, with angles of 77 to 164°; 1 more Se at 3.40 Å]. Pt3 has 3 Se (1 at 2.44, 1 at 2.48 and 1 at 2.49 Å) and 3 Pt (1 at 2.64, 1 at 2.66 and 1 at 2.70 Å). Se1 has 4 Pt (1 at 2.43, 2 at 2.44 and 1 at 2.59 Å). Se2 has 4 Pt at 2.44 to 2.56 Å.", "Formation energy: −0.318 eV per atom, from fcc Pt (space group Fm-3m) and trigonal Se (space group P3_121).", "Magnetism: no moments. No lower state came from starting with parallel spins.", "Band gap (PBEsol): none, so it is a metal. The density of states at the Fermi level, averaged over about 0.1 eV, is 0.32 per eV per atom."]}, "run_times": {"this_calculation": ["VASP, PBEsol single point, 4 runs (18 atoms): from 41 s (18 k-points, spin-polarised, light settings) to 2.7 min (150 k-points) on 32 vCPUs, summing to 6.9 min.", "The learned potential PET-OMat, finite-difference Hessian to precondition DFT's relaxation, 2 runs (18 atoms): 9 to 10 s each on 4 vCPUs (AMD EPYC).", "VASP, PBEsol relaxation, 2 runs (18 atoms, 4 steps): 5.0 min (72 k-points) and 7.1 min (150 k-points) on 32 vCPUs (AMD EPYC).", "VASP, PBEsol single point with band energies (18 atoms, 144 k-points, bands at 580 k-points): 18 min on 32 vCPUs (AMD EPYC).", "Together these used 20 vCPU-hours."]}}